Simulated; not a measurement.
{"title": "Selective deposition: a molecule's loss from a full layer of Si(nPr)Cl₃ [trichloro(propyl)silane] on amorphous Al₂O₃ with 7.2 OH per nm², by heat", "notation": "A star marks what is bound to the surface. Where an atom or a bond is called the face's, it may be the layer's.", "scope": "Only a few sorts of loss were searched, and “the by-product” is whatever leaves the layer. The molecule's going back as it came isn't among them. A step that takes a proton of the face's was tried only for a molecule with one nearby. No other isomer of what leaves was searched.", "series": [{"series": "Selective deposition: a molecule's loss from a layer of Si(nPr)Cl₃ [trichloro(propyl)silane] on each surface, by heat", "what_changes": "the surface"}, {"series": "Selective deposition: a molecule's loss from a layer of each inhibitor on amorphous Al₂O₃ with 7.2 OH per nm², by heat", "what_changes": "the inhibitor"}], "method": {"slab": "The slab was cut from a glass that the learned potential PET-MAD-S 1.6 quenched from the melt, and that r²SCAN+rVV10 relaxed to zero stress. Its lower part is held, and carries three split water molecules. That potential placed the water, and annealed the slab, and r²SCAN+rVV10 then chose among several forms. It carries a layer of SiC₃H₇Cl₂ from Si(nPr)Cl₃, held by Si–O bonds, in place of some of the face's H (Si(nPr)Cl₃ + H* → SiC₃H₇Cl₂* + HCl), with 3 in the cell, or 2.7 per nm². Learned potentials proposed that packing, and it's full by our own criterion. For each sort of loss up to three molecules were tried, from the half that the potential finds better held (or the nearest pairs, for a disulfide), and the easiest is given. A weaker one may go sooner, and the last ones later. For this record DFT relaxed all but the 52 held atoms of the slab's 147 (Al₃₆Si₃C₉H₃₂O₆₁Cl₆), in a periodic cell of 10.36 by 10.70 Å at 90° (1.11 nm²) that is 32.5 Å high.", "dft": "Plane-wave PAW DFT, with a cutoff of 540 eV (around which the plane waves fade out), the Γ point alone, Gaussian smearing of 0.01 eV and a dipole correction. Each gas is one molecule in a box, at the same cutoff. Structures were converged on r²SCAN+rVV10's own forces, to 0.03 eV/Å unless a doubt says otherwise, by our optimiser, in which a learned potential only chooses the next point. Each energy is then a single point with a search for lower electronic states, magnetic ones included. The values in HSE06-D3(BJ), optB88-vdW, rev-vdW-DF2 and ωB97M-V are such single points on r²SCAN+rVV10's structures, and not those methods' own minima or saddles.", "search_for_reactions": "The sorts of reaction were chosen by rule, from the molecule's groups and the face's sites. Each was searched with the potential PET-MAD (PET-MAD-S 1.6, learned from r²SCAN without spin), with D3(BJ) added, from many conformers at a few sites of each kind, by climbing from half-made bonds and by driving them. DFT followed the likeliest paths of the likeliest sorts, going by their tops and by how firmly their products are held. A product is its own path's unless its outcome says otherwise, and a lower one may lie at another site. A saddle has a negative curvature in DFT, and was followed down on both sides. No barrier was searched for between the layer and a path's own start. A lower path, or another reaction altogether, may exist.", "warnings": "The optimiser's points go through the program's interface for dynamics, which can warn of a trajectory's energy whenever the search jumps to an unrelated structure. A real change of electronic state at a given structure shows against its single point, and is then listed as a doubt.", "states": "All of these are r²SCAN+rVV10's, unless a key names another method. An atom's number is its place in the cell, and a bonded neighbour is any atom within about 1.3 times the sum of the covalent radii, which at a saddle can be a mere contact. Energies count from the surface before the step, with any arriving gas far away. An imaginary wavenumber is from DFT's curvature along a direction that the optimiser's model gave, so its size is a lower limit. A slab's gap and edges are those of the whole thin slab at its k-points, surface states and underside included, so they aren't the material's own. Where a molecule has no bound empty level, its LUMO is a state of its box. The dipole is the whole cell's, and is positive where its positive end is on top. Lists of vibrations hold the other atoms still, and so can give a smaller imaginary one. Positions are those of the molecule and the atoms that hold it, with the vacuum along +z."}, "known_errors": ["This method's transition states missed our check against measurements: r²SCAN+rVV10 put 18 of 19, mostly of small molecules on silicon and metals, lower against the gas than experiments do, and was off by 0.38 eV on average (76% of their mean size, or 3.7 decades in a rate at 250 °C), and rev-vdW-DF2 by 0.30 eV (59%). A second check judged r²SCAN+rVV10's mean errors by pass marks that we fixed beforehand. Its measurements are mostly of small molecules, and its desorptions mostly of weakly bound ones, near 200 K. The 55 free-energy barriers to desorption from metals were 22% off, mostly too high, which passes, but is no better than guessing one value for all (rev-vdW-DF2 was 30% off, mostly too low, and misses). Without Au and Ag r²SCAN+rVV10's error is 32%, which would miss. The 31 on bare oxides and graphite were 18% off, which passes (rev-vdW-DF2 was 29% off, and misses). The 20 prefactors of desorption were 1.5 decades off, mostly too high, which only just passes, but is no better than guessing one value for all. The 16 free-energy barriers to a first reaction on metals were 26% off, mostly too low, which misses (rev-vdW-DF2 was 26% off, mostly too low, and misses). The 14 free-energy barriers to a layer's decomposition on metals were 51% off, mostly too high, which misses, and is no better than guessing one value for all (rev-vdW-DF2 was 50% off, and misses). The worst was four times too high, in a perfect layer that left its fragments no free site, and 3 more layers gave no value. The 10 chances that a precursor reacts at a collision were 4.2 decades off, too high in 8, which misses, and is no better than guessing one value for all (rev-vdW-DF2 was 4.0 decades off, too high in 8, and misses). About half of those references are our estimates from the dose that saturates a face, whereas the calculation is for its best site. The 12 chances that H₂ or CH₄ reacts at a collision with a metal were 1.6 decades off, too high in 12, which passes (rev-vdW-DF2 was 1.0 decades off, too high in 10, and passes). The 43 full layers' densities were 27% off, which misses. On metals the outcome was right for 42 of 43 molecules that react on heating, and 18 of 27 that leave whole, which misses. Another 5 of its slowest cases hadn't ended. No rate was checked for a precursor of Mo, Ru or Hf, on a native oxide, or for any precursor on a layer.", "Outside the rates, energies are electronic ones, extrapolated to no smearing, with no zero-point, thermal or entropy terms and no spin–orbit coupling. They hold for this slab and coverage, and the slab's size wasn't varied for this case.", "The layer is one small, perfect patch, and its neighbours' rearranging adds noise to every energy. A molecule beside a gap, a step or an earlier loss may go much sooner. One that has made further bonds to the face or to its neighbours, which this layer leaves out, may go much later.", "These are calculated steps on ideal slabs, and no forecast of whether or where a film grows, even where the methods agree. A rule that we built on such steps called 22 of 50 published cases of selective deposition rightly (44%), where always saying “no selectivity” gets 25.", "The Al₂O₃ slab isn't in its lowest form. The values here count from the slab as it was prepared, unless they say otherwise."], "doubts": ["This is one patch of 1.1 nm² of one glass, whose sites differ from each other and from other patches'.", "Some of these results are doubtful; see the notes after them."], "reactions": [{"sort": "leaving with a proton of the face's", "equation": "C₃H₇Cl₂OSi* + H* → C₃H₈Cl₂OSi", "reacting_bonds": {"where_the_path's_search_began": "with the proton of an OH bonded to two Al, for the first molecule that was tried", "bonds_to_form": ["H108–O107"], "bonds_to_break": ["O85–H108"], "bonds_free_to_break_or_stay": ["O107–Al73"]}, "outcome": "One saddle was found on the path.", "values": [{"quantity": "energy of the highest saddle, from the surface before it", "eV": {"r²SCAN+rVV10": 0.75, "HSE06-D3(BJ)": 0.78, "optB88-vdW": 0.66, "rev-vdW-DF2": 0.67, "ωB97M-V": 0.8}, "agreement": "The slab's 5 methods with dispersion agree on the sign, and span 0.14 eV, or 19% of r²SCAN+rVV10's value."}, {"quantity": "reaction energy with all the products on the surface, from the surface before it", "eV": {"r²SCAN+rVV10": 0.74, "HSE06-D3(BJ)": 0.76, "optB88-vdW": 0.63, "rev-vdW-DF2": 0.65, "ωB97M-V": 0.75}, "agreement": "The slab's 5 methods with dispersion agree on the sign, and span 0.13 eV, or 18% of r²SCAN+rVV10's value."}, {"quantity": "reaction energy with the by-product in the gas, from the surface before it", "eV": {"r²SCAN+rVV10": 1.77, "HSE06-D3(BJ)": 1.91, "optB88-vdW": 1.83, "rev-vdW-DF2": 1.55, "ωB97M-V": 1.86}, "agreement": "The slab's 5 methods with dispersion agree on the sign, and span 0.36 eV, or 20% of r²SCAN+rVV10's value."}, {"quantity": "desorption energy of the by-product, which includes the surface's relaxation afterwards, with no barrier searched for", "eV": {"r²SCAN+rVV10": 1.03, "HSE06-D3(BJ)": 1.15, "optB88-vdW": 1.19, "rev-vdW-DF2": 0.9, "ωB97M-V": 1.12}, "agreement": "The slab's 5 methods with dispersion agree on the sign, and span 0.29 eV, or 28% of r²SCAN+rVV10's value."}], "states": [{"state": "the path's start", "is": "a minimum", "energy_eV": 0.03, "lengths_Å": {"H108–O107": 2.15, "O85–H108": 0.97, "O107–Al73": 1.8}}, {"state": "the saddle", "is": "a saddle", "energy_eV": 0.75, "lengths_Å": {"H108–O107": 1.09, "O85–H108": 1.37, "O107–Al73": 2.06}, "angles_deg": {"O85–H108–O107": 138, "Al73–O107–H108": 72}, "imaginary_wavenumber_per_cm": 255, "bonded_neighbours_Å": {"Al73": "O85 1.80, O57 1.84, O82 1.85, O76 1.86, O107 2.06, H108 2.01", "O85": "Al83 1.76, Al73 1.80", "O107": "H108 1.09, Si122 1.63, Al73 2.06", "H108": "O107 1.09, Al73 2.01"}, "bader_charges_e": {"Al73": 2.59, "O85": -1.62, "O107": -1.57, "H108": 0.64}, "gap_eV": {"r²SCAN+rVV10": 4.59, "HSE06-D3(BJ)": 5.64}, "dipole_e_Å": -0.06, "other_bonds_since_the_reactants": "O74–Al83 parted"}, {"state": "the path's end", "is": "a minimum", "energy_eV": 0.74, "lengths_Å": {"H108–O107": 1.02, "O85–H108": 1.58, "O107–Al73": 2.17}, "bonded_neighbours_Å": {"Al73": "O85 1.77, O57 1.83, O82 1.85, O76 1.86, O107 2.17", "O85": "Al83 1.75, Al73 1.77", "O107": "H108 1.02, Si122 1.64, Al73 2.17", "H108": "O107 1.02"}, "bader_charges_e": {"Al73": 2.59, "O85": -1.66, "O107": -1.54, "H108": 0.65}, "gap_eV": {"r²SCAN+rVV10": 4.55, "HSE06-D3(BJ)": 5.6}, "dipole_e_Å": 0.01, "other_bonds_since_the_reactants": "O74–Al83 parted"}, {"state": "the surface after the step", "is": "a minimum", "bonded_neighbours_Å": {"Al73": "O85 1.71, O57 1.79, O82 1.84, O76 1.86", "O85": "Al73 1.71, Al83 1.74"}, "bader_charges_e": {"Al73": 2.58, "O85": -1.69}, "gap_eV": {"r²SCAN+rVV10": 4.42, "HSE06-D3(BJ)": 5.46}, "band_edges_from_the_vacuum_eV": {"r²SCAN+rVV10": {"highest_filled": -6.54, "lowest_empty": -2.12}, "HSE06-D3(BJ)": {"highest_filled": -7.36, "lowest_empty": -1.9}}, "dipole_e_Å": -0.21, "other_bonds_since_the_reactants": "O74–Al83 parted"}, {"state": "the leaving gas", "is": "a molecule of SiC₃H₈OCl₂", "lengths_Å": {"H108–O107": 0.96}, "bonded_neighbours_Å": {"O107": "H108 0.96, Si122 1.63", "H108": "O107 0.96"}, "bader_charges_e": {"O107": -1.43, "H108": 0.61}, "homo_lumo_gap_eV": {"r²SCAN+rVV10": 7.28, "HSE06-D3(BJ)": 7.65}}], "vibrations_at_its_top": {"method": "r²SCAN+rVV10, harmonic, with imaginary wavenumbers written as negative", "moving_atoms": "C3H8AlCl2O2Si", "zero_point_energy_less_the_reactants_eV": -0.09, "wavenumbers_per_cm": [3094, 3090, 3066, 3045, 3020, 3015, 3006, 1996, 1497, 1491, 1483, 1424, 1397, 1361, 1334, 1234, 1223, 1126, 1077, 1045, 1014, 973, 931, 903, 810, 781, 749, 701, 554, 514, 461, 424, 422, 371, 342, 320, 280, 257, 255, 221, 195, 176, 117, 103, 99, 85, 79, 60, 56, 35, -182]}, "positions_Å": {"the saddle": "O57 2.75 8.53 13.00; Al73 2.83 8.32 14.82; O76 3.50 6.59 14.85; O82 1.04 8.06 15.25; Al83 5.00 10.80 14.31; O85 3.69 9.89 15.05; O107 3.23 8.50 16.83; H108 3.60 9.40 16.33; Si122 3.98 8.02 18.19; C123 2.75 7.39 22.16; C124 3.67 7.49 20.96; C125 2.91 7.87 19.68; H126 1.98 6.63 22.01; H127 2.24 8.34 22.34; H128 3.30 7.13 23.07; H129 4.45 8.23 21.15; H130 4.19 6.54 20.81; H131 2.40 8.83 19.81; H132 2.14 7.12 19.46; Cl133 5.42 9.45 18.54; Cl134 4.92 6.22 17.84", "the surface after the step": "O57 2.77 8.55 12.91; Al73 2.84 8.37 14.69; O76 3.52 6.65 14.89; O82 1.13 8.08 15.29; Al83 4.94 10.75 14.39; O85 3.71 9.77 15.13"}}, {"sort": "loss of its tail with a proton of the face's", "equation": "C₃H₇Cl₂Si* + H* → C₃H₈ + Cl₂Si*", "reacting_bonds": {"where_the_path's_search_began": "with the proton of an OH bonded to two Al, for the first molecule that was tried", "bonds_to_form": ["H108–C125"], "bonds_to_break": ["Si122–C125", "O85–H108"], "pairs_that_the_search_drew_together": ["Si122–O85"]}, "outcome": "Two saddles were found on the path. DFT relaxed another start at this site to a minimum with the by-product still adsorbed, and that gives the products on the surface. This path wasn't joined to it. The by-product was then taken away and the rest relaxed by DFT, with no saddle for its leaving searched for.", "doubts": ["Some of these results are doubtful; see the notes after them."], "values": [{"quantity": "energy of the highest saddle, from the surface before it", "eV": {"r²SCAN+rVV10": 2.33, "HSE06-D3(BJ)": 2.46, "optB88-vdW": 2.22, "rev-vdW-DF2": 2.24, "ωB97M-V": 2.42}, "agreement": "The slab's 5 methods with dispersion agree on the sign, and span 0.24 eV, or 10% of r²SCAN+rVV10's value."}, {"quantity": "reaction energy with all the products on the surface, from the surface before it", "eV": {"r²SCAN+rVV10": -0.57, "HSE06-D3(BJ)": -0.59, "optB88-vdW": -0.59, "rev-vdW-DF2": -0.51, "ωB97M-V": -0.59}, "agreement": "The slab's 5 methods with dispersion agree on the sign, and span 0.08 eV, or 14% of r²SCAN+rVV10's value."}, {"quantity": "reaction energy with the by-product in the gas, from the surface before it", "eV": {"r²SCAN+rVV10": -0.03, "HSE06-D3(BJ)": 0.01, "optB88-vdW": 0.15, "rev-vdW-DF2": 0.01, "ωB97M-V": 0.03}, "agreement": "The slab's 5 methods with dispersion lie on both sides of zero, and span 0.18 eV."}, {"quantity": "desorption energy of the by-product, which includes the surface's relaxation afterwards, with no barrier searched for", "eV": {"r²SCAN+rVV10": 0.54, "HSE06-D3(BJ)": 0.6, "optB88-vdW": 0.74, "rev-vdW-DF2": 0.53, "ωB97M-V": 0.62}, "agreement": "The slab's 5 methods with dispersion agree on the sign, and span 0.21 eV, or 39% of r²SCAN+rVV10's value."}], "notes": ["Where two minima follow each other on the path, the saddle between them wasn't located. They can differ in conformation or in bonding."], "states": [{"state": "saddle 2", "is": "a saddle", "energy_eV": 2.33, "lengths_Å": {"H108–C125": 1.14, "Si122–C125": 2.25, "O85–H108": 1.87, "Si122–O85": 3.18}, "angles_deg": {"Si122–C125–H108": 64, "O85–H108–C125": 164}, "imaginary_wavenumber_per_cm": 54, "bonded_neighbours_Å": {"O85": "Al83 1.74, Al73 1.77", "H108": "C125 1.14", "Si122": "O107 1.53, Cl133 2.01, Cl134 2.02, C125 2.25", "C125": "H131 1.10, H132 1.11, H108 1.14, C124 1.53, Si122 2.25"}, "bader_charges_e": {"O85": -1.66, "H108": 0.18, "Si122": 3.06, "C125": -0.38}, "gap_eV": {"r²SCAN+rVV10": 4.09, "HSE06-D3(BJ)": 5.16}, "dipole_e_Å": 0.17, "other_bonds_since_the_reactants": "O74–Al83 parted"}, {"state": "the products together on the surface", "bonded_neighbours_Å": {"O85": "Si122 1.62, Al83 1.83, Al73 2.41", "H108": "C125 1.09", "Si122": "O107 1.59, O85 1.62, Cl134 2.04, Cl133 2.04", "C125": "H108 1.09, H131 1.09, H132 1.10, C124 1.52"}, "bader_charges_e": {"O85": -1.7, "H108": -0.02, "Si122": 3.19, "C125": 0.03}, "gap_eV": {"r²SCAN+rVV10": 4.48, "HSE06-D3(BJ)": 5.37}, "dipole_e_Å": -0.61}, {"state": "the product without its by-product", "bonded_neighbours_Å": {"O85": "Si122 1.61, Al83 1.82", "Si122": "O107 1.59, O85 1.61, Cl134 2.04, Cl133 2.05"}, "bader_charges_e": {"O85": -1.69, "Si122": 3.19}, "gap_eV": {"r²SCAN+rVV10": 4.44, "HSE06-D3(BJ)": 5.31}, "dipole_e_Å": -0.64}], "notes_on_the_results": {"doubts": ["Another proposed path, which might be lower, came to nothing in DFT. The path has a hump, at which no saddle was found.", "At saddle 2 none of the step's own bonds is clearly forming or breaking: each is either well beyond a bond's length or little changed by the unstable mode, in which H130 moves most. So it's either a very loose saddle or that of another motion on the way, such as a group's turning. Values that rest on it are this path's, and a better path may lie lower."]}}], "rates": {"about": "Rates are by transition-state theory, from each named method's energies on r²SCAN+rVV10's structures, with a value for each temperature. The spread is the range of the methods' logarithms. rev-vdW-DF2 and optB88-vdW are close kin, so their agreement shows little. Gases are ideal, with their translation, rigid rotation, symmetry number and spin. Calculated vibrations are r²SCAN+rVV10's harmonic ones, of the whole molecule and of the surface's light atoms that it engages. A small imaginary one counts as real, and any under 50 cm⁻¹ is raised to that. Estimated vibrations come from a rule of ours, which turns a gas's rigid motions into soft vibrations and is fitted to calculated ones, so their prefactors are only typical ones. On 919 calculated states, most of them outside that fit, it misses the free energy's thermal part by 12% on average (about 13-fold in a rate at 280 °C), and by far more with bulky ligands, so it's shifted to match a like calculated state where there is one. Every site is taken to cover 0.2 nm², to match the calculated one, to ignore its neighbours and to trap each molecule that strikes it while it's empty. Desorption follows from that by detailed balance. “At once” marks a constant over kT/h, about 10¹³ s⁻¹, where this theory fails and no spread is given. A reaction's rate is how fast an unreacted site is converted for good, if that were its only reaction. A layer's group that leaves as a molecule counts as lost only once it's in the gas. Tunnelling, other conformers and a weakly bound molecule's free gliding are left out, so the spread isn't the whole error. These are single steps on an ideal face, and not rates of growth.", "celsius": [150, 250, 350, 450], "reactions": [{"equation": "C₃H₇Cl₂OSi* + H* → C₃H₈Cl₂OSi", "vibrations": "calculated", "over_its_transition_state": {"log10_prefactor_per_second_at_250_C": 12.4, "arrhenius_activation_energy_eV_at_250_C": {"r²SCAN+rVV10": 0.66, "rev-vdW-DF2": 0.58, "optB88-vdW": 0.58, "HSE06-D3(BJ)": 0.69, "ωB97M-V": 0.71}, "log10_rate_constant_per_second": {"r²SCAN+rVV10": [4.6, 6.1, 7.1, 7.8], "rev-vdW-DF2": [5.5, 6.8, 7.7, 8.4], "optB88-vdW": [5.6, 6.9, 7.8, 8.4], "HSE06-D3(BJ)": [4.2, 5.8, 6.9, 7.6], "ωB97M-V": [4.0, 5.6, 6.7, 7.5], "spread": [1.6, 1.3, 1.1, 0.9]}}, "log10_reverse_rate_constant_per_second": {"r²SCAN+rVV10": [12.9, 12.8, 12.8, 12.8], "rev-vdW-DF2": [12.8, 12.8, 12.7, 12.7], "optB88-vdW": [12.7, 12.7, 12.6, 12.6], "HSE06-D3(BJ)": [12.9, 12.8, 12.7, 12.7], "ωB97M-V": [12.4, 12.4, 12.4, 12.4], "spread": [0.5, 0.4, 0.4, 0.4]}, "desorption_of_its_by_product": {"log10_prefactor_per_second_at_250_C": 18.5, "arrhenius_activation_energy_eV_at_250_C": {"r²SCAN+rVV10": 0.96, "rev-vdW-DF2": 0.82, "optB88-vdW": 1.12, "HSE06-D3(BJ)": 1.08, "ωB97M-V": 1.04}, "log10_rate_constant_per_second": {"r²SCAN+rVV10": [7.1, 9.3, 10.7, 11.8], "rev-vdW-DF2": [8.7, 10.5, 11.8, 12.7], "optB88-vdW": [5.1, 7.7, 9.4, 10.6], "HSE06-D3(BJ)": [5.6, 8.1, 9.7, 10.9], "ωB97M-V": [6.0, 8.4, 10.0, 11.1], "spread": [3.6, 2.8, 2.4, 2.1]}}, "log10_rate_per_site_per_second_if_it_were_the_only_reaction": {"r²SCAN+rVV10": [-1.3, 2.5, 5.0, 6.8], "rev-vdW-DF2": [1.4, 4.6, 6.8, 8.1], "optB88-vdW": [-2.0, 1.9, 4.6, 6.4], "HSE06-D3(BJ)": [-3.0, 1.1, 3.9, 5.8], "ωB97M-V": [-2.4, 1.6, 4.2, 6.1], "spread": [4.4, 3.5, 2.9, 2.3]}}, {"equation": "C₃H₇Cl₂Si* + H* → C₃H₈ + Cl₂Si*", "vibrations": "calculated and estimated", "over_its_transition_state": {"log10_prefactor_per_second_at_250_C": 12.4, "log10_rate_constant_per_second": {"r²SCAN+rVV10": [-14.9, -9.7, -6.1, -3.5], "rev-vdW-DF2": [-13.8, -8.8, -5.4, -2.9], "optB88-vdW": [-13.6, -8.6, -5.2, -2.8], "HSE06-D3(BJ)": [-16.4, -10.9, -7.2, -4.5], "ωB97M-V": [-16.0, -10.6, -6.9, -4.2], "spread": [2.8, 2.3, 2.0, 1.7]}}, "log10_rate_per_site_per_second_if_it_were_the_only_reaction": {"r²SCAN+rVV10": [-14.9, -9.7, -6.1, -3.5], "rev-vdW-DF2": [-13.8, -8.8, -5.4, -2.9], "optB88-vdW": [-13.6, -8.6, -5.2, -2.8], "HSE06-D3(BJ)": [-16.4, -10.9, -7.2, -4.5], "ωB97M-V": [-16.0, -10.6, -6.9, -4.2], "spread": [2.8, 2.3, 2.0, 1.7]}}]}, "notes_on_the_results": {"doubts": ["The layer is crowded, in that its weakest molecule gains 0.4 eV less than a lone one in r²SCAN+rVV10. Any one molecule's loss can relieve that, so a fast loss may only thin the layer."]}, "run_times": ["r²SCAN+rVV10 relaxation, with the learned potential PET-MAD choosing the steps, 5 runs (132 to 147 atoms): 87 to 256 s each on 16 vCPUs (AMD EPYC, Intel Xeon).", "r²SCAN+rVV10 single point, with a search for lower electronic states, 17 runs (132 to 147 atoms): 51 to 447 s each on 16 vCPUs (AMD EPYC, Intel Xeon).", "search for the step's paths with the learned potential PET-MAD and D3(BJ), 2 runs (147 atoms): 2,828 to 6,453 s each on 32 vCPUs (AMD EPYC, Intel Xeon).", "r²SCAN+rVV10 search for saddles and their ends in the DFT code, with the learned potential PET-MAD choosing the steps, 2 runs (147 atoms): 567 to 7,932 s each on 16 vCPUs (AMD EPYC, Intel Xeon).", "r²SCAN+rVV10 relaxation of a molecule in the DFT code, with the learned potential PET-MAD choosing the steps, 2 runs (11 to 15 atoms): 31 to 106 s each on 8 vCPUs (Intel Xeon).", "r²SCAN+rVV10 single point of a molecule in the DFT code, with a search for lower electronic states, 2 runs (11 to 15 atoms): 24 to 98 s each on 8 vCPUs (AMD EPYC, Intel Xeon).", "rev-vdW-DF2 single point of a molecule in the DFT code, with a search for lower electronic states, 2 runs (11 to 15 atoms): 28 to 57 s each on 8 vCPUs (Intel Xeon).", "optB88-vdW single point of a molecule in the DFT code, with a search for lower electronic states, 2 runs (11 to 15 atoms): 29 to 57 s each on 8 vCPUs (Intel Xeon).", "HSE06-D3(BJ) single point of a molecule in the DFT code, with a search for lower electronic states, 2 runs (11 to 15 atoms): 29 to 109 s each on 8 vCPUs (AMD EPYC, Intel Xeon).", "ωB97M-V single point of a molecule in the DFT code, with a search for lower electronic states, 2 runs (11 to 15 atoms): 89 to 221 s each on 8 vCPUs (Intel Xeon).", "rev-vdW-DF2 single point, with a search for lower electronic states, 3 runs (136 to 147 atoms): 44 to 79 s each on 16 vCPUs (AMD EPYC, Intel Xeon).", "optB88-vdW single point, with a search for lower electronic states, 3 runs (136 to 147 atoms): 59 to 166 s each on 16 vCPUs (Intel Xeon).", "HSE06-D3(BJ) single point, with a search for lower electronic states, 3 runs (136 to 147 atoms): 142 to 460 s each on 16 vCPUs (AMD EPYC, Intel Xeon).", "ωB97M-V single point, with a search for lower electronic states, 3 runs (136 to 147 atoms): 452 to 1,023 s each on 16 vCPUs (AMD EPYC, Intel Xeon).", "rev-vdW-DF2 single points on 3 structures in the DFT code, with a search for lower electronic states (147 atoms): 200 s on 16 vCPUs (Intel Xeon).", "optB88-vdW single points on 3 structures in the DFT code, with a search for lower electronic states (147 atoms): 147 s on 16 vCPUs (Intel Xeon).", "HSE06-D3(BJ) single points on 3 structures in the DFT code, with a search for lower electronic states (147 atoms): 489 s on 16 vCPUs (AMD EPYC).", "ωB97M-V single points on 3 structures in the DFT code, with a search for lower electronic states (147 atoms): 2,964 s on 16 vCPUs (Intel Xeon).", "rev-vdW-DF2 single points on 4 structures in the DFT code, with a search for lower electronic states (147 atoms): 227 s on 16 vCPUs (Intel Xeon).", "optB88-vdW single points on 4 structures in the DFT code, with a search for lower electronic states (147 atoms): 157 s on 16 vCPUs (AMD EPYC).", "HSE06-D3(BJ) single points on 4 structures in the DFT code, with a search for lower electronic states (147 atoms): 703 s on 16 vCPUs (AMD EPYC).", "ωB97M-V single points on 4 structures in the DFT code, with a search for lower electronic states (147 atoms): 5,044 s on 16 vCPUs (Intel Xeon).", "r²SCAN+rVV10 force constants by finite differences in the DFT code, 12 runs (132 to 147 atoms): 113 to 1,891 s each on 16 vCPUs (AMD EPYC, Intel Xeon).", "r²SCAN+rVV10 force constants by finite differences in the DFT code, 2 runs (11 to 15 atoms): 364 to 826 s each on 8 vCPUs (Intel Xeon)."]}